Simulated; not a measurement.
{"formula": "CaY2InN", "space_group": "P4/mmm", "property": "Bader charges", "method": {"name": "r²SCAN, with Bader's analysis of the density", "program": "our DFT code", "known_error": "In our tests on over 100 crystals, our DFT code's and VASP's mean charges of an element differed by 0.01 e in the median, and by about 0.3 e at most, in perchlorates, where our DFT code's match a calculation with all the electrons."}, "notes": ["A Bader charge is not an oxidation state: in a salt it's usually smaller, and in an alloy it also counts how the atoms share the space.", "Our own script averages the atoms' charges, and gives any maximum of the density on a bond between two like atoms of a non-metal or metalloid to those atoms.", "Electrons between the atoms, as in an electride, count as an atom's unless the density has a maximum there."], "caution": "The crystal's structure or ground state is in some doubt; see the notes after the results.", "values": {"mean_charges_e": {"Ca": 1.31, "Y": 1.59, "In": -2.46, "N": -2.04}, "mean_basin_volumes_Å3": {"Ca": 13.8, "Y": 17.6, "In": 46.8, "N": 17.1}}, "structure": {"cell": {"a": 4.829, "c": 4.842}, "sites": [["Ca", "1a", 0, 0, 0], ["Y", "2e", 0, 0.5, 0.5], ["In", "1c", 0.5, 0.5, 0], ["N", "1b", 0, 0, 0.5]], "relaxed_in": "r²SCAN", "starting_structure": "a calculated one from the Alexandria database"}, "ground_state": {"method": "r²SCAN", "program": "our DFT code", "energy_above_hull_meV_per_atom": 13, "magnetic_order": "none"}, "notes_on_the_results": {"notes": ["The remaining notes are on the crystal's structure and ground state.", "The ground state's bands, in r²SCAN, touch or overlap only slightly, and that functional can close a real gap."]}, "run_times": {"this_property": ["Our DFT code, r²SCAN single point with Bader charges (5 atoms, 700 k-points): 11 s on 4 vCPUs (AMD EPYC)."]}}